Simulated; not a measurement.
{"formula": "SrMn2B6", "space_group": "Immm", "property": "altermagnetism and spin splitting", "method": {"name": "r²SCAN", "program": "dft", "known_error": "Its classing of a given order agreed with a second analysis for all 137 antiferromagnets in our tests, so it is as sure as the calculated order and structure."}, "notes": ["The remaining notes are on the crystal's structure and ground state.", "r²SCAN can give a metal moments that are too large, or that the real one lacks, and can choose the wrong order."], "structure": {"cell": {"a": 3.095, "b": 6.717, "c": 8.337}, "sites": [["Sr", "2a", 0, 0, 0], ["Mn", "4j", 0.5, 0, 0.3418], ["B", "4h", 0, 0.1326, 0.5], ["B", "8l", 0, 0.2292, 0.3009]], "relaxed_in": "r²SCAN", "starting_structure": "a calculated one from the Open Quantum Materials Database"}, "values": {"is_altermagnet": false, "largest_spin_moment_within_a_sphere_μB": 2.28}, "ground_state": {"method": "r²SCAN", "program": "dft", "energy_above_hull_meV_per_atom": 83, "magnetic_order": "antiferromagnetic"}, "notes_on_the_results": {"notes": ["In the calculated order, spins are parallel out to 3.10 Å, and opposed in all of the Mn–Mn pairs at 4.00 Å and in none at 4.07 Å. The real crystal's pattern can be another.", "It isn't an altermagnet, since a translation takes one spin's atoms to the other's, which makes the two spins' bands the same at every k-point. None of the orders that were searched is one."]}}